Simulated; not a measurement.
{"film": "amorphous Sn–Zn oxide (Sn:Zn = 1:1)", "defect": "one added H", "series": "Added H atoms in amorphous Sn–Zn oxide (Sn:Zn = 1:1), from site to site", "method": "Plane-wave PAW DFT in our DFT code, at the one k-point (¼, ¼, ¼) and at the film's own fixed lattice. r²SCAN found the structures, with the middle of a smooth cutoff at 330 eV in the searches and then at 540 eV. HSE06, DD-PBE0 and HISS are single points at those structures, at 510 eV. DD-PBE0 has 1/ε∞ = 0.263 of exact exchange, by the film's calculated ε∞, and HISS is a double range-separated hybrid. An even number of electrons was relaxed without spin, and then tested for a lower magnetic state in r²SCAN, but in the hybrids only at saddles with a narrow gap. \"HSE06, relaxed\" is no single point, but has each structure converged again in HSE06. At each charge DFT relaxed starting structures about the site, and for a full shell that stayed there a learned potential proposed more. The lowest form at the site was taken, which needn't be the lowest in the cell. Where hops were searched, it then settled, step by step, into any lower minimum that it reaches with its electrons kept, either over less than 0.2 eV or, if that minimum is no hop away, by a way no higher than its lowest hop. Values are for the settled form unless they say otherwise. H was searched throughout one sphere, of radius 3.5 Å about an O, so its forms lie at different places. At +1 it's a hydroxyl. At −1 it was searched as H⁻ on metal, and separately as a hydroxyl beside two electrons that metals trap within 4.2 Å of the H, and a level takes the lower of those in each method unless it says otherwise. That second search mostly began by drawing two metals together as the O between them made way, or by making room for a lone pair on any Sn, Sb or Ge. It had no learned potential, hops or settling, so how fast its form arises is unknown, and charge 0 wasn't started from it. A formation energy has the Fermi level at the conduction edge, counts O from ½O₂ and H from ½H₂ at rest, and has Kumagai and Oba's correction for a charge's images. A level (q/q′) is the Fermi level at which those charges tie. Levels are counted from the same method's conduction edge in the perfect cell, with its atoms at rest, so a negative one is in the gap and a positive one in the band. That edge is at Γ, from a 2×2×2 mesh. Electrons that spread over more than a quarter of the atoms are the band's, and give no value. Atoms' shares and charges, lengths and harmonic wavenumbers are r²SCAN's. A free energy adds the ideal gas and three modes for each atom that comes or goes, and no other change in the film's vibrations or edges. To see whether the glass itself had relaxed, each full shell's form was undone, with any missing O put back in the best of up to 25 holes. A form one hop away wasn't, and may include such a gain. It's the end of one of the lowest few hops, and others may end lower. A metal counts as bonded to O and to H within 2.6 and 2.35 Å for Sn and 2.5 and 2.25 Å for Zn. A bond to O is broken or made if it passes that by 0.15 Å on both sides. Coordinates are in Å from the O, the vacant site, the H or the middle of two H.", "film's_making": "The film is modelled by 6 cubic and periodic cells of 155 atoms, with no surface and no hydrogen of their own. They're fully oxidised (Sn at +4, Zn at +2), so no cation dopes them, and they have no carriers. A learned potential cooled each from a melt, at 30 K/ps from 1,900 to 700 K, at no pressure. Its cations began mixed at random, and cells so small can't show whether they would separate. r²SCAN relaxed the cells to zero pressure, though a cube keeps a shear stress, mostly of 1 to 2 GPa, and aged them: it put a vacancy (neutral, and +2) or a proton at each O, or a hydride beside each metal atom, relaxed, undid that and relaxed again, and kept forms that were over 0.04 eV lower with no O–O or metal–metal bond. A wider search can still find lower ones. A sputtered or ALD film isn't made so, and its structure may differ.", "known_errors": "A random sample of defects was repeated, across some tens of amorphous oxides of In or Sn with various other cations. At the same structures, 34 r²SCAN levels differed in VASP by 0.03 eV, and 70 formation energies by 0.05 (root mean squares; 2 and 4% of the gap). From each method's conduction edge, 136 levels lay on average 0.53 eV higher in r²SCAN than in the RPA with G₀W₀'s edge, and 0.38 higher in HSE06 (20 and 14% of G₀W₀'s gap). DD-PBE0's and HISS's differed from the RPA's by 2 and 4% of it (root mean squares), though their gaps are 19 and 23% wider. None of those was a one-electron level, or that of a hydroxyl's own search. At 16 sites in ten oxides with other cations than In, Ga and Zn, about 50% more starts were added to r²SCAN's search for a hydroxyl at −1. Fourteen kept their energy within 0.05 eV. One came out 0.09 eV higher, and one 0.74 lower, which lowers its level by about a third of r²SCAN's gap. The following tests are of the same methods in amorphous In–Ga–Zn oxides. At 34 sites r²SCAN's search was repeated with twice the effort and another seed. Of their 60 forms, 49 kept their energy within 0.05 eV. Seven came out lower, by up to 0.4 eV (about 30% of r²SCAN's gap), and four higher, by up to 0.75. Forms in five compositions were relaxed again in cells eight times as large, in r²SCAN at the lower cutoff and with no new search. Some bare vacancies then gave their electrons to the band, and fell by 0.4 to 1.5 eV (30% of r²SCAN's gap or more), so the small cell can hold forms that a film wouldn't. They were all three neutral ones whose filled level lay within 0.3 eV of the conduction edge, three of 13 from there to 0.7, and seven of nine at +1 within 0.6, but none of 13 deeper forms. With electrons kept at the defect, 39 levels moved by 0.05 eV (root mean square; 4% of that gap), and 81 formation energies by 0.06, but 20 others, in which more than five atoms move over 0.5 Å, by 0.18 (15%). Those tests were made before the hydroxyl was searched at −1. With about twice the starts its energy stayed within 0.05 eV at 17 of 24 sites, fell at six, by up to 0.3 eV (about 25% of r²SCAN's gap), and rose at one, by 0.4. A site then also starts from the whole cell's other minima, which lowered about one in eight, by a median of 0.3 eV and up to 1.2. Others may be missed by as much. In cells eight times as large, 20 forms with two electrons trapped beside one H were relaxed again too. Five of the nine whose filled level lay over r²SCAN's conduction edge or within 0.3 eV of it gave them to the band, but none of 11 deeper ones. With their electrons kept, their levels moved by 0.05 eV (root mean square; 3% of r²SCAN's gap). With the hydroxyl, 13 r²SCAN levels differed in VASP by 0.02 eV (2% of the gap), and 11 lay on average 0.57 eV over the RPA's, HSE06's 0.36 over, DD-PBE0's 0.04 under and HISS's 0.06 over (19, 12, 1 and 2% of G₀W₀'s gap). The correction for images puts its whole charge at the H, which by a model of two point charges lowers its level by about 0.02 eV.", "lab_check": "Nothing that this method gives for defects in this film has been checked against measurements. Against six measured amorphous oxides with Sn or Mg, HSE06's gaps were on average 31% too narrow, and HISS's and DD-PBE0's 12 and 15% off (root mean squares). What follows is of the same method in oxides of In, Ga and Zn alone. We found no measured thermodynamic level or formation energy of this defect in an amorphous film, so those and their trends with composition are unchecked. r²SCAN and HSE06 make H a shallow donor in crystalline ZnO, In₂O₃ and β-Ga₂O₃, as H or muonium is observed to be, while DD-PBE0 and HISS put its (+1/−1) level 0.3 eV under β-Ga₂O₃'s conduction edge. In dense amorphous InGaZnO₄ each method makes the lowest H⁺ stabler than the lowest H⁻ up to the conduction edge, in all eight cells, and in HSE06 no neutral atom was stable at any of 58 sites, as measured carriers and muons imply. A hydroxyl beside two trapped electrons, which was searched after that check, is stabler than the cell's lowest H⁺ at the edge in one of them in DD-PBE0 and HISS, and in none in r²SCAN or HSE06. With no bar set, H⁻'s filled level there (at the 50 or so sites where it stood out from the valence band) was on average 27% shallower in HSE06 than a measured state that grows with H but may be OH's, and 3 to 6% deeper in HISS and DD-PBE0. Five of hydrogen's harmonic wavenumbers in crystalline ZnO and In₂O₃ were 5.3% from measured ones in r²SCAN (root mean square, with the stretches' anharmonicity taken out), which just misses our bar of 5%. HSE06's gap of amorphous InGaZnO₄ is 21% under measured ones, and DD-PBE0's and HISS's are 8 to 9% over.", "cell": {"atoms": "Sn31 Zn31 O93", "side_Å": 12.39, "film's_density_g/cm³": 6.2}, "site": "cell 2, site 120, an O that was chosen at random, apart from its cell's others", "cell's_gap_eV": {"r²SCAN": 1.05, "HSE06": 2.16, "DD-PBE0": 2.98, "HISS": 3.07, "HSE06, relaxed": 2.27}, "calculated_static_permittivity_in_the_correction": 13.5, "charges": [{"charge": "+1", "starting_structures": "59, of which 7 went to another place or bonding", "hydrogen_is": "a hydroxyl", "hydrogen": [{"nearest_O_Å": 0.974, "next_O_Å": 2.31, "between_those_O_Å": 2.65, "nearest_O's_metals": "Zn at 1.99 Å (4 O), Zn at 2.07 Å (5 O), Sn at 2.24 Å (6 O)", "Bader_charge_e": 0.61}], "from_the_chosen_site_Å": 3.42, "film's_change": {"furthest_move": "O by 0.27 Å"}, "atoms_within_3.5_Å_xyz": "H 0.00 0.00 0.00; O -0.97 -0.08 0.04; O 0.44 -1.48 -1.72; O 2.17 -0.77 0.24; Zn -1.81 1.37 -1.03; Zn -1.35 -1.25 1.71; Zn 1.19 -2.40 -0.01; Sn -1.55 -1.76 -1.32; O 0.93 2.53 0.49; O -0.72 -2.64 0.39; O -0.31 2.25 -1.93; O 1.75 0.53 2.60; Zn 3.05 0.30 -1.11; Zn 0.38 0.66 -3.18; O -1.35 1.89 2.38; O -2.59 -0.22 -2.15", "H's_wavenumbers_cm⁻¹": [3613, 947, 770], "formation_energy_eV": {"r²SCAN": -1.26, "HSE06": -1.1, "DD-PBE0": -0.75, "HISS": -0.74, "HSE06, relaxed": -1.04}, "of_which_the_images'_correction_in_r²SCAN_eV": 0.13, "to_add_for_a_free_energy_eV": {"for its H, against 0.05 bar of H₂": {"100 °C": 0.45}}}, {"charge": "0", "searched_without": "any start from the hydroxyl beside trapped electrons, which with one electron may be a form too, and the lowest", "starting_structures": "2, of which 1 trapped their charge elsewhere in the film and 1 gave electrons to the conduction band", "no_form": "r²SCAN found none here, and the hybrids weren't tried."}, {"charge": "−1", "searched_as": "H⁻ on metal", "starting_structures": "45, of which 9 gave electrons to the conduction band and 3 went to another place or bonding", "hydrogen_is": "H on metal", "hydrogen": [{"nearest_O_Å": 2.641, "its_metals": "Sn at 1.77 Å (5 O)", "Bader_charge_e": -0.39}], "from_the_chosen_site_Å": 1.92, "film's_change": {"furthest_move": "O by 0.74 Å", "move_over_0.5_Å": "1 O", "bonds_broken": "1 Sn–O", "bonds_made": "1 Zn–O"}, "atoms_within_3.5_Å_xyz": "H 0.00 0.00 0.00; Sn 0.43 -0.35 -1.68; Sn -1.93 0.40 1.66; O 2.47 -0.12 -0.92; O -1.48 -0.85 -2.11; O 1.18 1.94 1.56; O -1.03 -1.35 2.26; O -0.53 1.41 -2.47; O -1.81 2.18 0.63; Zn 0.00 2.96 0.48; O 0.58 -2.53 -1.54; Zn 2.75 1.28 0.70; O -3.11 -0.40 0.23; O -1.88 -2.88 0.08; Sn 2.96 -1.73 0.32", "H's_wavenumbers_cm⁻¹": [1617, 761, 590], "formation_energy_eV": {"r²SCAN": 0.79, "HSE06": 0.69, "DD-PBE0": 0.32, "HISS": 0.24, "HSE06, relaxed": 0.65}, "of_which_the_images'_correction_in_r²SCAN_eV": 0.1, "a_lower_form_one_hop_away": {"hop": "from H on metal to a hydroxyl", "barrier_in_r²SCAN_eV": 0.98, "formation_energy_eV": {"r²SCAN": 0.68, "HSE06": 0.43, "DD-PBE0": 0.06, "HISS": -0.01, "HSE06, relaxed": 0.38}}, "to_add_for_a_free_energy_eV": {"for its H, against 0.05 bar of H₂": {"100 °C": 0.3, "250 °C": 0.42}}}, {"charge": "−1", "searched_as": "a hydroxyl beside two trapped electrons", "starting_structures": "129, of which 10 trapped their charge elsewhere in the film, 61 gave electrons to the conduction band and 4 went to another place or bonding", "hydrogen_is": "a hydroxyl", "hydrogen": [{"nearest_O_Å": 0.988, "next_O_Å": 1.73, "between_those_O_Å": 2.7, "nearest_O's_metals": "Zn at 2.02 Å (5 O), Sn at 2.16 Å (6 O), Zn at 2.18 Å (4 O)", "Bader_charge_e": 0.62}], "trapped_electrons": {"of_the_highest_filled_level": "Sn with 5 O has 19% (and gains 0.78 e), Sn with 5 O has 10% (and gains 0.39 e)", "closest_of_those_metals": "Sn–Sn at 2.86 Å, against 3.78 in the perfect film"}, "from_the_chosen_site_Å": 1.32, "film's_change": {"furthest_move": "O by 2.41 Å", "move_over_0.5_Å": "2 O and 2 Sn", "bonds_broken": "4 Sn–O", "bonds_made": "1 Sn–O and 1 Zn–O"}, "atoms_within_3.5_Å_xyz": "H 0.00 0.00 0.00; O 0.51 0.14 0.84; O -0.99 -0.67 -1.26; Zn 2.35 0.80 0.33; Sn -2.69 -0.44 -0.06; Sn 0.61 -1.54 2.19; O -2.23 0.21 1.80; O 0.76 -2.74 0.46; Zn 0.38 1.55 2.49; O -0.83 2.06 -2.07; O 2.85 -0.78 -0.86; Sn -0.48 -2.79 -1.22; Zn 1.77 -0.76 -2.55; O -1.98 -2.52 0.22; O 2.55 1.96 -1.22; O 2.62 -1.43 1.80", "H's_wavenumbers_cm⁻¹": [3232, 1079, 895], "trapped_electrons'_Kohn–Sham_level_eV": {"r²SCAN": -0.38, "HSE06": -1.01, "DD-PBE0": -1.78, "HISS": -1.64, "HSE06, relaxed": -1.12}, "formation_energy_eV": {"r²SCAN": 0.11, "HSE06": -0.19, "DD-PBE0": -0.54, "HISS": -0.49, "HSE06, relaxed": -0.23}, "of_which_the_images'_correction_in_r²SCAN_eV": 0.07, "to_add_for_a_free_energy_eV": {"for its H, against 0.05 bar of H₂": {"100 °C": 0.44}}, "relaxed_at_+1,_in_r²SCAN_at_the_lower_cutoff": {"over_the_form_given_at_+1_eV": 1.26, "film's_furthest_atom_from_its_first_place_Å": 2.19}}], "level_(+1/−1)_from_the_conduction_edge_eV": {"r²SCAN": 0.69, "HSE06": 0.46, "DD-PBE0": 0.11, "HISS": 0.12, "HSE06, relaxed": 0.41}, "that_level_with_each_form_at_−1_eV": {"searched as H⁻ on metal": {"r²SCAN": 1.03, "HSE06": 0.9, "DD-PBE0": 0.54, "HISS": 0.49, "HSE06, relaxed": 0.84}, "searched as a hydroxyl beside two trapped electrons": {"r²SCAN": 0.69, "HSE06": 0.46, "DD-PBE0": 0.11, "HISS": 0.12, "HSE06, relaxed": 0.41}}, "that_level_with_the_lower_forms_one_hop_away_eV": {"r²SCAN": 0.69, "HSE06": 0.46, "DD-PBE0": 0.11, "HISS": 0.12, "HSE06, relaxed": 0.41}, "stable_charge_at_the_conduction_edge,_before_any_hop": {"r²SCAN": "+1", "HSE06": "+1", "DD-PBE0": "+1", "HISS": "+1", "HSE06, relaxed": "+1"}, "those_methods_agree_on_it": true, "notes": ["In the second form at −1, the film doesn't go back once the defect is undone, but in r²SCAN stays 0.36 eV over where it began."], "note_on_the_runs": "A run of rough relaxations has up to four, with the time of all and the steps of the longest.", "run_times": ["rough r²SCAN relaxations of a search, in our DFT code, 67 runs (155 to 156 atoms): 44 to 1,827 s each on 4 vCPUs (AMD EPYC, Intel Xeon).", "relaxations with a learned potential, and not DFT, 2 runs (156 atoms): 5 to 6 s each on one shared H100.", "r²SCAN relaxation and single point, in our DFT code, 5 runs (155 to 156 atoms): 179 to 217 s each on 8 vCPUs (AMD EPYC).", "single points in HSE06, DD-PBE0, HISS, with the search for lower states, in our DFT code, 3 runs (156 atoms): 572 to 709 s each on 16 vCPUs (AMD EPYC).", "HSE06 relaxation and single point, in our DFT code, 3 runs (156 atoms): 394 to 524 s each on 16 vCPUs (AMD EPYC).", "r²SCAN force constants by finite differences, in our DFT code, 3 runs (156 atoms): 166 to 603 s each on 8 vCPUs (AMD EPYC, Intel Xeon).", "the molecule H₂ in each method, in our DFT code (2 atoms): 148 s on 8 vCPUs (AMD EPYC).", "single points in HSE06, DD-PBE0, HISS, with the search for lower states, in our DFT code (155 atoms): 36 s on one H100.", "HSE06 relaxation and single point, in our DFT code (155 atoms): 21 s on one H100.", "single points in r²SCAN, HSE06, DD-PBE0, HISS, with the search for lower states, in our DFT code (155 atoms): 100 s on one H100.", "single points in HSE06, with the search for lower states, in our DFT code (155 atoms): 36 s on one H100."]}